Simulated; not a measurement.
{"formula": "La2Al4O9", "space_group": "Pbam", "property": "phonon spectrum", "method": {"name": "harmonic phonons by finite displacements in r²SCAN", "program": "Our DFT code for the forces and phonopy 4.13 for the interpolation, with our own scripts for the force constants and sums", "known_error": "In our tests of r²SCAN, 11 of 136 crystals with a measured structure had an imaginary mode, and in 7 crystals whose lowest mode was at 20i to 73i cm⁻¹, VASP's lay within 9 cm⁻¹ of it."}, "notes": ["The force constants are from frozen waves at 8 distinct wavevectors, on a superlattice that is at least 11 Å across.", "The LO–TO splitting is from Born charges and ε∞ found by perturbation theory in our DFT code with r²SCAN.", "The optical frequencies at Γ are without the shift of the longitudinal modes.", "The zone's boundary is listed only where a wave doubles the cell.", "The dispersion's lines are in the reciprocal axes of the conventional cell, and run from Γ up to the wave that doubles the primitive cell. A point with * is interpolated, which is least sure for the lowest branches, and can make a real mode imaginary. At ζ = 0 the longitudinal modes have their shift for that direction.", "A negative frequency is an imaginary one.", "Wavevectors q are in the reciprocal axes of the conventional cell.", "The remaining notes are on the crystal's structure and ground state.", "The gap in r²SCAN is typically 20 to 30% too narrow, by our tests."], "caution": "Some of these results are doubtful; see the notes after them.", "structure": {"cell": {"a": 7.639, "b": 8.395, "c": 5.666}, "sites": [["La", "4g", 0.1489, 0.325, 0], ["Al", "4e", 0, 0, 0.2588], ["Al", "4h", 0.1425, 0.6612, 0.5], ["O", "2d", 0, 0.5, 0.5], ["O", "4g", 0.1533, 0.0514, 0], ["O", "4h", 0.1479, 0.0727, 0.5], ["O", "8i", 0.103, 0.782, 0.2499]], "relaxed_in": "r²SCAN", "starting_structure": "a calculated one from the Materials Project"}, "values": {"has_imaginary_modes": true, "most_imaginary_frequency_cm-1": -119, "most_imaginary_at": "Γ", "highest_frequency_cm-1": 980, "optical_frequencies_at_gamma_cm-1": [-119, -76, 59, 66, 121, 122, 123, 130, 139, 154, 157, 164, 170, 171, 176, 182, 200, 226, 251, 252, 259, 272, 274, 279, 288, 289, 295, 298, 304, 312, 322, 328, 328, 338, 356, 358, 358, 372, 373, 382, 384, 388, 391, 392, 399, 404, 407, 409, 414, 423, 423, 452, 452, 471, 472, 476, 487, 495, 499, 533, 535, 559, 561, 564, 569, 570, 576, 588, 590, 602, 605, 621, 639, 708, 712, 720, 720, 737, 739, 746, 770, 771, 780, 829, 861, 953, 962], "highest_longitudinal_frequency_at_gamma_cm-1": 980, "frequencies_at_zone_boundary_cm-1": {"q = (0, 1/2, 0)": [-111, -111, 54, 54, 83, 83, 108, 108, 114, 114, 135, 135, 138, 138, 158, 158, 186, 186, 209, 209, 226, 226, 245, 245, 267, 267, 280, 280, 305, 305, 314, 314, 324, 324, 336, 336, 359, 359, 364, 364, 370, 370, 373, 373, 379, 379, 389, 389, 400, 400, 412, 412, 430, 430, 456, 456, 474, 474, 503, 503, 512, 512, 544, 544, 549, 549, 560, 560, 584, 584, 586, 586, 621, 621, 654, 654, 710, 710, 720, 720, 738, 738, 769, 769, 785, 785, 845, 845, 971, 971], "q = (1/2, 1/2, 0)": [-109, -109, 73, 73, 86, 86, 93, 93, 101, 101, 140, 140, 154, 154, 179, 179, 182, 182, 203, 203, 230, 230, 245, 245, 272, 272, 295, 295, 296, 296, 299, 299, 317, 317, 322, 322, 359, 359, 361, 361, 368, 368, 369, 369, 385, 385, 400, 400, 404, 404, 417, 417, 429, 429, 447, 447, 467, 467, 474, 474, 541, 541, 546, 546, 561, 561, 564, 564, 581, 581, 583, 583, 598, 598, 653, 653, 710, 710, 720, 720, 750, 750, 759, 759, 798, 798, 848, 848, 963, 963], "q = (1/2, 0, 0)": [-103, -103, 65, 65, 87, 87, 97, 97, 119, 119, 130, 130, 153, 153, 160, 160, 175, 175, 214, 214, 231, 231, 254, 254, 259, 259, 281, 281, 298, 298, 304, 304, 325, 325, 338, 338, 355, 355, 356, 356, 367, 367, 376, 376, 393, 393, 396, 396, 412, 412, 414, 414, 414, 414, 465, 465, 474, 474, 483, 483, 511, 511, 537, 537, 562, 562, 573, 573, 582, 582, 594, 594, 609, 609, 630, 630, 710, 710, 720, 720, 744, 744, 762, 762, 792, 792, 857, 857, 961, 961], "q = (1/2, 1/2, 1/2)": [-100, -100, 70, 70, 88, 88, 108, 108, 117, 117, 135, 135, 162, 162, 165, 165, 196, 196, 202, 202, 247, 247, 261, 261, 270, 270, 295, 295, 301, 301, 328, 328, 337, 337, 345, 345, 346, 346, 349, 349, 381, 381, 386, 386, 400, 400, 409, 409, 416, 416, 419, 419, 432, 432, 456, 456, 468, 468, 488, 488, 520, 520, 522, 522, 529, 529, 573, 573, 574, 574, 579, 579, 606, 606, 615, 615, 718, 718, 732, 732, 768, 768, 773, 773, 783, 783, 839, 839, 954, 954], "q = (0, 1/2, 1/2)": [-98, -98, 36, 36, 99, 99, 111, 111, 126, 126, 134, 134, 147, 147, 159, 159, 189, 189, 209, 209, 251, 251, 267, 267, 269, 269, 299, 299, 301, 301, 318, 318, 333, 333, 341, 341, 346, 346, 355, 355, 363, 363, 389, 389, 398, 398, 404, 404, 427, 427, 432, 432, 436, 436, 443, 443, 477, 477, 508, 508, 514, 514, 523, 523, 537, 537, 547, 547, 573, 573, 582, 582, 613, 613, 615, 615, 715, 715, 737, 737, 751, 751, 758, 758, 812, 812, 841, 841, 953, 953], "q = (0, 0, 1/2)": [-95, -72, -33, 69, 77, 85, 90, 130, 131, 134, 136, 140, 154, 155, 157, 162, 171, 181, 225, 242, 244, 249, 256, 259, 268, 286, 292, 297, 298, 303, 316, 324, 325, 325, 328, 334, 337, 341, 358, 363, 371, 374, 377, 385, 404, 404, 413, 419, 423, 425, 427, 431, 438, 443, 443, 470, 476, 478, 481, 486, 487, 502, 520, 524, 541, 554, 555, 555, 567, 569, 581, 593, 606, 614, 619, 626, 710, 712, 739, 739, 747, 756, 757, 758, 785, 828, 842, 854, 950, 953], "q = (1/2, 0, 1/2)": [-90, -90, 69, 69, 83, 83, 111, 111, 116, 116, 132, 132, 161, 161, 167, 167, 198, 198, 224, 224, 244, 244, 249, 249, 282, 282, 285, 285, 298, 298, 322, 322, 327, 327, 339, 339, 354, 354, 367, 367, 377, 377, 379, 379, 406, 406, 409, 409, 417, 417, 421, 421, 434, 434, 450, 450, 483, 483, 494, 494, 503, 503, 509, 509, 537, 537, 566, 566, 571, 571, 588, 588, 607, 607, 616, 616, 712, 712, 737, 737, 766, 766, 766, 766, 791, 791, 841, 841, 953, 953]}, "dispersion_cm-1": {"(ζ, 0, 0)": {"ζ = 0": [-119, -76, 0, 0, 0, 59, 66, 121, 122, 130, 131, 139, 154, 158, 164, 170, 171, 176, 182, 226, 233, 251, 252, 259, 272, 274, 279, 288, 289, 295, 299, 305, 312, 322, 329, 338, 345, 356, 358, 358, 372, 373, 382, 384, 391, 392, 392, 399, 404, 407, 414, 423, 423, 450, 452, 452, 471, 472, 476, 487, 499, 533, 535, 549, 561, 564, 569, 570, 575, 576, 588, 590, 602, 616, 621, 639, 708, 712, 720, 720, 737, 746, 762, 771, 780, 829, 831, 861, 953, 971], "ζ = 1/4*": [-115, -86, 39, 49, 69, 71, 74, 115, 119, 124, 130, 147, 152, 153, 161, 165, 166, 181, 185, 230, 237, 237, 243, 255, 265, 278, 283, 291, 291, 293, 302, 302, 322, 324, 327, 334, 342, 354, 360, 363, 369, 375, 375, 386, 387, 394, 395, 401, 403, 406, 414, 419, 422, 430, 456, 461, 472, 476, 477, 486, 503, 521, 540, 542, 561, 563, 571, 571, 577, 586, 591, 592, 601, 616, 617, 640, 709, 711, 720, 721, 739, 750, 756, 770, 783, 809, 848, 860, 955, 968], "ζ = 1/2": [-103, -103, 65, 65, 87, 87, 97, 97, 119, 119, 130, 130, 153, 153, 160, 160, 175, 175, 214, 214, 231, 231, 254, 254, 259, 259, 281, 281, 298, 298, 304, 304, 325, 325, 338, 338, 355, 355, 356, 356, 367, 367, 376, 376, 393, 393, 396, 396, 412, 412, 414, 414, 414, 414, 465, 465, 474, 474, 483, 483, 511, 511, 537, 537, 562, 562, 573, 573, 582, 582, 594, 594, 609, 609, 630, 630, 710, 710, 720, 720, 744, 744, 762, 762, 792, 792, 857, 857, 961, 961]}, "(0, ζ, 0)": {"ζ = 0": [-119, -76, 0, 0, 0, 59, 66, 121, 122, 123, 132, 139, 154, 157, 164, 170, 176, 182, 200, 215, 226, 251, 252, 259, 272, 274, 279, 288, 289, 296, 299, 305, 312, 322, 328, 329, 338, 358, 358, 372, 373, 376, 382, 384, 388, 391, 392, 399, 404, 408, 409, 414, 423, 423, 452, 471, 472, 476, 487, 493, 495, 499, 535, 559, 561, 564, 569, 570, 576, 588, 590, 602, 605, 621, 622, 667, 708, 712, 720, 720, 738, 739, 770, 771, 780, 789, 829, 861, 962, 980], "ζ = 1/4*": [-118, -94, 33, 46, 59, 64, 86, 112, 119, 121, 132, 138, 148, 155, 160, 169, 172, 188, 198, 217, 232, 238, 244, 255, 264, 275, 278, 287, 289, 302, 305, 310, 323, 325, 327, 329, 349, 361, 365, 366, 372, 377, 379, 382, 384, 387, 389, 395, 397, 403, 410, 412, 426, 428, 462, 462, 472, 475, 480, 496, 503, 523, 536, 545, 560, 560, 562, 569, 579, 579, 587, 597, 611, 625, 637, 664, 709, 711, 720, 720, 737, 739, 769, 770, 782, 788, 834, 856, 965, 977], "ζ = 1/2": [-111, -111, 54, 54, 83, 83, 108, 108, 114, 114, 135, 135, 138, 138, 158, 158, 186, 186, 209, 209, 226, 226, 245, 245, 267, 267, 280, 280, 305, 305, 314, 314, 324, 324, 336, 336, 359, 359, 364, 364, 370, 370, 373, 373, 379, 379, 389, 389, 400, 400, 412, 412, 430, 430, 456, 456, 474, 474, 503, 503, 512, 512, 544, 544, 549, 549, 560, 560, 584, 584, 586, 586, 621, 621, 654, 654, 710, 710, 720, 720, 738, 738, 769, 769, 785, 785, 845, 845, 971, 971]}, "(0, 0, ζ)": {"ζ = 0": [-119, 0, 0, 0, 22, 59, 66, 121, 122, 123, 130, 139, 157, 164, 170, 171, 176, 182, 183, 200, 226, 251, 252, 259, 272, 274, 279, 288, 289, 295, 299, 312, 313, 322, 328, 329, 338, 356, 358, 358, 372, 373, 384, 388, 389, 391, 392, 399, 404, 407, 409, 414, 423, 423, 452, 452, 472, 476, 487, 495, 499, 533, 535, 559, 561, 564, 567, 569, 570, 585, 588, 590, 602, 605, 621, 639, 708, 712, 720, 737, 739, 746, 770, 771, 780, 829, 833, 861, 953, 962], "ζ = 1/4*": [-102, -71, 31, 51, 62, 68, 100, 106, 128, 128, 130, 152, 152, 160, 162, 164, 174, 191, 220, 226, 233, 247, 248, 258, 267, 278, 279, 288, 291, 300, 303, 306, 322, 324, 331, 339, 343, 346, 362, 368, 369, 372, 380, 380, 391, 392, 399, 410, 415, 416, 419, 427, 442, 444, 444, 457, 472, 475, 486, 487, 499, 519, 531, 543, 544, 549, 556, 564, 570, 578, 582, 602, 606, 615, 621, 622, 714, 716, 735, 736, 738, 746, 763, 772, 776, 829, 838, 857, 951, 957], "ζ = 1/2": [-95, -72, -33, 69, 77, 85, 90, 130, 131, 134, 136, 140, 154, 155, 157, 162, 171, 181, 225, 242, 244, 249, 256, 259, 268, 286, 292, 297, 298, 303, 316, 324, 325, 325, 328, 334, 337, 341, 358, 363, 371, 374, 377, 385, 404, 404, 413, 419, 423, 425, 427, 431, 438, 443, 443, 470, 476, 478, 481, 486, 487, 502, 520, 524, 541, 554, 555, 555, 567, 569, 581, 593, 606, 614, 619, 626, 710, 712, 739, 739, 747, 756, 757, 758, 785, 828, 842, 854, 950, 953]}}, "density_of_states": {"bin_width_cm-1": 50, "percent_of_modes": [1, 5, 6, 6, 5, 7, 9, 10, 9, 6, 6, 7, 5, 0, 6, 5, 2, 1, 0, 2], "percent_imaginary": 2.3}, "mean_frequency_cm-1": null, "zero_point_energy_meV_per_atom": null, "vibrational_entropy_J_per_K_mol_atoms": null, "isochoric_heat_capacity_J_per_K_mol_atoms": null}, "ground_state": {"method": "r²SCAN", "program": "our DFT code", "energy_above_hull_meV_per_atom": 115, "magnetic_order": "none"}, "notes_on_the_results": {"notes": ["There are imaginary modes at 8 of the 8 wavevectors that were calculated. The lowest calculated mode is 119i cm⁻¹ at Γ. It has 72% of its kinetic energy on O and 21% on La, and moves the atoms mostly along c. O moves furthest. So the crystal would distort at 0 K, unless zero-point motion prevents it. Heat can make such a structure stable, which harmonic phonons can't show.", "The sums over the modes don't count as values, since they need every mode to be real. With every imaginary mode, which is 2.3% of all, taken as a real one of the same size, the sums over the zone give a mean frequency of 415 cm⁻¹, a zero-point energy of 77.3 meV per atom, and at 298 K an entropy of 16.6 and a heat capacity of 17.7 J/(K·mol of atoms). The lowest gap in the spectrum runs from 667 to 708 cm⁻¹."]}, "run_times": {"this_property": ["Our DFT code, r²SCAN single point (30 atoms, 32 k-points): 22 s on 4 vCPUs (AMD EPYC).", "Our DFT code, r²SCAN single point, 121 runs: from 10 s (30 atoms, 32 k-points) to 45 s (60 atoms, 16 k-points) on 16 vCPUs (AMD EPYC), summing to 47 min.", "Our DFT code, r²SCAN DFPT permittivity and Born charges with their ground state (30 atoms, 24 k-points, further k-points of its own for the field's response): 3 s on one H100 GPU.", "phonopy, phonon spectrum and thermal properties from given force constants (30 atoms): 15 s on 4 vCPUs (Intel Xeon).", "phonopy, phonon density of states from given force constants (30 atoms): 2 s on 4 vCPUs (Intel Xeon).", "phonopy, phonon dispersion from given force constants (30 atoms): 2 s on 4 vCPUs (Intel Xeon).", "Together these used 13 vCPU-hours and 3 s of an H100."]}}